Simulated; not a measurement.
{"formula": "CuAuIn2Se4", "space_group": "I-42m", "property": "orbital make-up of the electronic states", "method": {"name": "r²SCAN+rVV10, with Löwdin's projections of the states", "program": "our DFT code", "known_error": "In our tests on 61 crystals, our DFT code and VASP agreed within 0.05 eV on a centre and 1 point on a share nine times in ten, but another choice of orbitals often changes a share by 10 to 60% of itself, and typically moves a centre by 0.1 eV, or by 0.3 for an early metal's d and 0.7 for a metal's p."}, "notes": ["Our DFT code projects the states on free atoms' orbitals, made orthogonal by Löwdin's method, and our own script averages over energy, so counts and shares are approximate.", "A shell's centre is the mean energy of the middle 80% of its filled states, over all its element's atoms, and its marks are the means around their 10% and 90% points. Its count includes its share of the bonds, so a formally empty shell has one too.", "Energies are from the Fermi level, and states are counted down to −12 eV, or −17 for In 5s, In 5p and Se 4p. A shell may have gaps between its marks, so its centre is a mean and needn't be a level. Weight in a distant band can pull a mark far out, and the centre too.", "Densities of states are of both spins, and are converged to about 5%, except beside narrow peaks and in dips. Those at the Fermi level are averaged over about 0.1 eV, so beside a steep edge they take in its tail.", "The rest of the states lies in shells that aren't named, such as most elements' outer s, or in no orbital, as between the atoms. Most metals' empty p shells aren't projected on, so their neighbours' counts and shares take in part of that weight.", "These states are calculated without spin–orbit coupling, which would split Au 5d, In 5p and Se 4p.", "The remaining notes are on the crystal's structure and ground state.", "r²SCAN+rVV10 puts Cu's and Ag's filled d levels too high, so such a compound's gap is typically 0.6 to 1.1 eV too narrow, and can close."], "structure": {"cell": {"a": 5.918, "c": 11.695}, "sites": [["Cu", "2a", 0, 0, 0], ["Au", "2b", 0, 0, 0.5], ["In", "4d", 0, 0.5, 0.25], ["Se", "8i", 0.2353, 0.2353, 0.1159]], "relaxed_in": "r²SCAN+rVV10", "starting_structure": "a calculated one from the Alexandria database"}, "values": {"filled_shells": {"Cu 3d": {"electrons_per_atom": 9.8, "centre_eV": -1.96, "lower_mark_eV": -3.7, "upper_mark_eV": -0.8}, "Au 5d": {"electrons_per_atom": 9.7, "centre_eV": -3.46, "lower_mark_eV": -4.9, "upper_mark_eV": -1.4}, "In 5s": {"electrons_per_atom": 1.1, "centre_eV": -6.65, "lower_mark_eV": -12.5, "upper_mark_eV": -2.8}, "In 5p": {"electrons_per_atom": 1.5, "centre_eV": null, "lower_mark_eV": null, "upper_mark_eV": -1.8}, "Se 4p": {"electrons_per_atom": 4.6, "centre_eV": -3.75, "lower_mark_eV": -6.1, "upper_mark_eV": -1.0}}, "states_at_the_fermi_level_per_eV_per_atom": 0.007, "mean_states_per_eV_per_atom_in_ranges_from_the_fermi_level": {"−1.5 to 0 eV": 0.63, "−0.3 to 0 eV": 0.14, "0 to 0.3 eV": 0.003, "0 to 1.5 eV": 0.099}, "shares_at_the_fermi_level_percent": {"Se 4p": 57, "Cu 3d": 26, "Au 5d": 13, "In 5p": 1, "the rest": 3}, "states_at_the_fermi_level_per_eV_per_atom_of_its_element": {"Cu 3d": 0.015, "Au 5d": 0.008, "In 5s": 0.0, "In 5p": 0.0, "Se 4p": 0.008}}, "ground_state": {"method": "r²SCAN+rVV10", "program": "our DFT code", "energy_above_hull_meV_per_atom": 55, "magnetic_order": "none"}, "notes_on_the_results": {"notes": ["Part of In 5p lies far down, among the s bands, which pull its lower mark down to −13.8 eV, and can pull its centre too, which comes out at −6.01 eV, so neither is given as a value.", "Within 1.5 eV of the Fermi level the density of states, per eV and atom and averaged over about 0.1 eV, is highest (1.05) at the lower end of that range. Within 1.5 eV of the Fermi level it is lowest (0.003) at +0.15 eV."]}, "run_times": {"this_property": ["Our DFT code, r²SCAN+rVV10 single point with density of states (8 atoms, 7×7×7 k-mesh, 13×13×13 k-mesh for the density of states): 40 s on 16 vCPUs (AMD EPYC)."]}}